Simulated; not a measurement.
{"formula": "MgMnSe2", "space_group": "R-3m", "property": "magnetocrystalline anisotropy and orbital moments", "method": {"name": "r²SCAN with spin–orbit coupling, in the projected form, by second variation", "program": "dft", "known_error": "On insulators with first-row d³ or high-spin d⁵ ions in our tests, it missed the measured anisotropy by up to 0.35 meV per magnetic atom. On eight of those in the DFT code, second variation missed by up to 0.13 meV, which was half of that crystal's measured value, and gave the wrong sign for one with a tiny anisotropy. r²SCAN has no unique form for spins that can tilt. On 60 random magnets with small cells, in the DFT code but with older PAW data and coarser k-meshes, the spin–orbit part in its multicollinear form, which we trust less, differed from the projected form's by a median of 21%, and had the other sign for 6. In the projected form, second variation came within 10% of self-consistent runs for 56 of the 58 of those that had both."}, "notes": ["These values belong to the calculated collinear order, which may well not be the real one, and another order would have others.", "The anisotropy is for 0 K, and includes the dipolar energy. We haven't tested the orbital moments against measurements.", "The remaining notes are on the crystal's structure and ground state.", "r²SCAN can choose the wrong magnetic order, or give one to a crystal that really has none."], "caution": "The crystal's structure or ground state is in some doubt; see the notes after the results.", "structure": {"cell": {"a": 3.865, "c": 18.921}, "sites": [["Mg", "3a", 0, 0, 0], ["Mn", "3b", 0, 0, 0.5], ["Se", "6c", 0, 0, 0.2495]], "relaxed_in": "r²SCAN", "starting_structure": "a calculated one from the Alexandria database"}, "values": {"anisotropy_constant_MJ_per_m3": 0.022, "anisotropy_energy_meV_per_magnetic_atom": 0.011, "easy_axis": "[0.50 1 0.21]", "hard_axis": "a", "direction_is_clear_of_the_known_error": false, "orbital_moments_μB": {"spins along [0.50 1 0.21]": {"Mn": 0.012}, "spins along [0.50 1 −0.15]": {"Mn": 0.012}}}, "ground_state": {"method": "r²SCAN", "program": "dft", "energy_above_hull_meV_per_atom": 37, "magnetic_order": "antiferromagnetic"}, "notes_on_the_results": {"notes": ["In the calculated order, spins are opposed in 2/3 of the Mn–Mn pairs at 3.87 Å. The real crystal's pattern can be another.", "Spin–orbit coupling is added to the collinear state by second variation. In r²SCAN the spin moments within atomic spheres are Mn ±4.45 μB. Without spin–orbit coupling, and on a rough k-mesh, the gap is about 1.9 eV.", "The easiest direction comes out as [0.50 1 0.21]. Spins along [0.50 1 −0.15] cost 0.0113 meV per magnetic atom more, and along a, the hardest, 0.0586. The barrier between the first two is K = 0.0222 MJ/m³, to within about 0.0030 from the k-points and their smearing. K is less than semilocal functionals usually miss by in an insulator, so which direction is easier isn't settled. The order has less symmetry than the crystal, and this is for the domain whose spins are reversed by the shortest step along [2 −2 1] and kept by that along [241].", "In meV per magnetic atom, the energy along [0.50 1 −0.15] less that along [0.50 1 0.21] is made of +0.0142 from spin–orbit coupling in second variation and −0.0029 from the dipolar fields between the atoms (without a sample's shape). Half the change in each element's spin–orbit energy is Mg +0.0000, Mn +0.0021, Se +0.0120. That splits what two elements cause together equally between them, and would add up to the first part if second order were exact.", "Orbital moments are means over a site's atoms, projected on orthogonalised (Löwdin) atomic orbitals, in second variation, and positive where parallel to the atom's spin.", "The dipolar part is summed over the spin density of the run without spin–orbit coupling. It leaves out each atom's field on itself, taking an atom to be all the points that lie nearest to it. With touching spheres as the atoms, it would be −0.0030 meV per magnetic atom, in place of −0.0029.", "In its projected form, r²SCAN sees the spin density only along the direction that is being tested, so a tilt of the spins away from that direction has no exchange field.", "The finest k-mesh has 288 points, with a smearing of 0.05 eV. The directions are compared by their free energies at that smearing. The PAW data and the cutoff, of 528 eV, are the defaults of the DFT code.", "The remaining notes are on the crystal's structure and ground state.", "Another structure of this formula, one built by analogy with a form of MgZnSe₂, in space group Pna2_1, lies 31 meV per atom below the crystal.", "A non-collinear magnetic order, of which none was calculated, is likely to be lower.", "Without a U, the gap in r²SCAN of a compound with moments on an open d shell can be several times too narrow."]}, "run_times": {"this_property": ["r²SCAN single point (16 atoms, 36 k-points, spin-polarised): 36 s on 4 vCPUs (Intel Xeon).", "NumPy and SciPy, dipolar sum over the spin density: 14 s on 4 vCPUs (Intel Xeon).", "r²SCAN single point with force-theorem magnetic anisotropy, continued from the converged state (16 atoms, 36 k-points, 288-point k-mesh for the non-self-consistent bands, spin-polarised): 10 min on 4 vCPUs (Intel Xeon).", "Together these used 44 vCPU-minutes."]}}